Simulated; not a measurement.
{"formula": "Fe2Rh4Ir3", "space_group": "C2/m", "property": "plasma frequency and Fermi velocity", "method": {"name": "r²SCAN", "program": "The DFT code and BoltzTraP2 26.3.1", "known_error": "In our tests on 28 metals, its plasma frequencies missed the measured ones by 13% in the median and were mostly too high, most of all in the magnets Fe and FeSn, at 1.7 and 2.6 times the measured."}, "notes": ["BoltzTraP2 interpolated the bands from 1320 irreducible k-points. The sums over the Fermi surface are at 300 K, without spin–orbit coupling. The plasma frequency is Drude's, unscreened. All electrons are taken to have one mean free path λ, which isn't calculated. Correlations that make electrons heavier are left out.", "These are the figures of the magnetic order that is given, and can change much with that order.", "The remaining notes are on the crystal's structure and ground state.", "r²SCAN puts the magnetic metals Cr, Fe and Co too low in energy beside many of their compounds, so one that has been made can seem unstable, most of all where that element is among its competing phases.", "r²SCAN can give a metal moments that are too large, or that the real one lacks, and can choose the wrong order."], "values": {"plasma_frequency_eV": 3.25, "rms_fermi_velocity_1e5_m_per_s": 2.6, "resistivity_times_mean_free_path_1e-16_ohm_m2": 12.9, "lowest_plasma_frequency_eV": 2.94, "highest_plasma_frequency_eV": 3.69, "resistivity_times_mean_free_path_along_best_axis_1e-16_ohm_m2": 9.89, "resistivity_times_mean_free_path_along_worst_axis_1e-16_ohm_m2": 15.5}, "structure": {"cell": {"a": 8.477, "b": 3.794, "c": 8.031, "beta": 108.55}, "sites": [["Fe", "4i", 0.3346, 0, 0.7785], ["Rh", "4i", 0.0003, 0, 0.6708], ["Rh", "4i", 0.333, 0, 0.1108], ["Ir", "2a", 0, 0, 0], ["Ir", "4i", 0.3345, 0, 0.4481]], "relaxed_in": "r²SCAN", "starting_structure": "a calculated one from the Alexandria database"}, "ground_state": {"method": "r²SCAN", "program": "dft", "energy_above_hull_meV_per_atom": 20, "magnetic_order": "antiferromagnetic"}, "notes_on_the_results": {"notes": ["The plasma frequency is 3.69 eV along b, 3.07 at 13° from the normal to the ab plane and 2.94 at 13° from a, with a root mean square of 3.25. On their own k-mesh, these sums have 0.82 states per eV and atom at the Fermi level.", "The resistivity times λ is 9.89 × 10⁻¹⁶ Ω m² along b, 15.0 at 16° from [101] and 15.5 at 13° from [10−1], with a harmonic mean of 12.9."]}, "run_times": {"this_property": ["r²SCAN single point with band energies, 7 runs (9 atoms, 735 k-points, spin-polarised): from 40 s (bands at 184 k-points) to 97 s (bands at 466 k-points) on 16 vCPUs, summing to 7.6 min.", "BoltzTraP2, band interpolation and Boltzmann transport, 3 runs (9 atoms, 16 bands): from 5 s (184 irreducible k-points) to 13 s (1,320 irreducible k-points) on 4 vCPUs (AMD EPYC), summing to 24 s.", "Together these used 2.1 vCPU-hours."]}}